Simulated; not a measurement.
{"formula": "Ba4AsTe2Cl", "space_group": "P2/m", "property": "spin–orbit splittings at the band edges", "method": {"name": "r²SCAN with spin–orbit coupling", "program": "dft", "known_error": "In our tests on 11 semiconductors with no atom heavier than tellurium, r²SCAN's split-off energies were typically 5% under the measured ones (in Carrier and Wei, arXiv:cond-mat/0403409), while its gaps are usually too narrow, and its spin splittings have had only one test against measurement (Sakano et al., arXiv:1205.3005)."}, "notes": ["The bands, and so the gap, were made self-consistent with spin–orbit coupling, with no atom moved.", "The crystal has an inversion, which with time reversal keeps every level twofold, so no band's spins are split.", "The remaining notes are on the crystal's structure and ground state.", "Without spin–orbit coupling, a narrow gap in r²SCAN+rVV10 of a compound of Sb, Te, Hg or Tl can be too wide as well as too narrow.", "With spin–orbit coupling a gap in r²SCAN+rVV10 is usually too narrow, so it needn't be nearer the real one than the gap without."], "structure": {"cell": {"a": 8.275, "b": 4.834, "c": 8.343, "beta": 109.04}, "sites": [["Ba", "2m", 0.2402, 0, 0.7604], ["Ba", "2n", 0.2367, 0.5, 0.2319], ["As", "1a", 0, 0, 0], ["Te", "1f", 0, 0.5, 0.5], ["Te", "1g", 0.5, 0, 0.5], ["Cl", "1e", 0.5, 0.5, 0]], "relaxed_in": "r²SCAN+rVV10", "starting_structure": "a calculated one from the Alexandria database"}, "values": {"r²SCAN_gap_without_the_coupling_eV": 0.88, "r²SCAN_gap_with_the_coupling_eV": 0.75, "valence_top_at": "Γ", "conduction_bottom_at": "Γ", "valence_spin_splitting_meV": 0, "valence_spin_splitting_coefficient_α_eV_Å": 0, "conduction_spin_splitting_meV": 0, "conduction_spin_splitting_coefficient_α_eV_Å": 0}, "ground_state": {"method": "r²SCAN+rVV10", "program": "dft", "energy_above_hull_meV_per_atom": 32, "magnetic_order": "none"}, "notes_on_the_results": {"notes": ["Without the coupling, neither edge is a threefold level that lies clear of the other bands, so no split-off energy is given."]}, "run_times": {"this_property": ["r²SCAN single point, 2 runs (8 atoms): 17 s (32 k-points) and 34 s (120 k-points) on 4 vCPUs (Intel Xeon).", "r²SCAN single point with band energies (8 atoms, 80 k-points, bands at 146 k-points): 13 s on 16 vCPUs (Intel Xeon).", "r²SCAN single point with band energies (8 atoms, 80 k-points, bands at 5 k-points): 15 s on 4 vCPUs (Intel Xeon).", "r²SCAN+SOC single point with band energies (8 atoms, 54 k-points, with a search for the band edges over many further k-points): 28 s on 16 vCPUs (Intel Xeon).", "Together these used 15 vCPU-minutes."]}}